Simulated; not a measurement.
{"formula": "BaCu2Sb4", "space_group": "Fddd", "property": "relaxed structure and formation energy", "method": {"name": "r²SCAN+rVV10", "program": "dft"}, "notes": ["A learned potential took the relaxation's first steps, and DFT finished it. No distortion of lower symmetry was looked for, except any that an order of spins or orbitals brings, so the crystal may be unstable against one.", "The values with spin–orbit coupling rest on a further run, with no atom moved. All the others leave it out.", "The hull is built from a list of measured and predicted phases of these elements, in the same method. Most of those were relaxed by a learned potential and then loosely by DFT, which in a few left the potential's cell as it was.", "In our tests the cohesive energies of 22 transition metals missed by 0.4 eV per atom on average, and a compound carries its elements' errors in proportion.", "The states at the Fermi level are averaged over about 0.1 eV.", "The formation energy is relative to bcc Ba, fcc Cu and rhombohedral Sb.", "Our list of phases has no other structure of this formula, so none was compared."], "values": {"formation_energy_eV_per_atom": -0.299, "energy_above_hull_meV_per_atom": 98, "cohesive_energy_eV_per_atom": 3.4, "band_gap_eV": 0.0, "states_at_fermi_level_per_eV_per_atom": 0.29, "unenhanced_sommerfeld_coefficient_mJ_per_K2_per_mol_of_atoms": 0.68, "density_g_per_cm3": 6.25, "volume_Å3_per_atom": 28.5, "magnetic_order": "none", "formation_energy_with_spin_orbit_eV_per_atom": -0.299, "band_gap_with_spin_orbit_eV": 0.0, "states_at_fermi_level_with_spin_orbit_per_eV_per_atom": 0.29, "dimensions_of_bonding": 3, "is_polar": false, "nearest_neighbours_Å": {"Cu–Sb": 2.54, "Ba–Sb": 3.66}, "neighbours": {"Ba": "8 Sb (4 at 3.66 and 4 at 3.83 Å) and 4 Cu at 4.17 Å [4 more Sb at 4.31 Å]", "Cu": "4 Sb (2 at 2.54 and 2 at 2.57 Å), 2 Cu at 3.20 Å and 2 Ba at 4.17 Å", "Sb": "2 Cu at 2.54 and 2.57 Å, 2 Sb at 2.81 and 2.89 Å and 2 Ba at 3.66 and 3.83 Å [1 more Ba at 4.31 Å]"}, "lowest_mixture_of_other_formulas": [{"formula": "BaCu2Sb2", "space_group": "P4/nmm", "share_of_atoms": 0.714, "formation_energy_eV_per_atom": -0.557, "structure_is_from": "the Materials Project"}, {"formula": "Sb", "share_of_atoms": 0.286}], "energy_above_that_mixture_meV_per_atom": 98}, "structure": {"origin_choice": 2, "cell": {"a": 6.389, "b": 11.025, "c": 22.657}, "sites": [["Ba", "8a", 0.125, 0.125, 0.125], ["Cu", "16g", 0.125, 0.125, 0.4934], ["Sb", "32h", 0.0622, 0.3017, 0.5656]], "relaxed_in": "r²SCAN+rVV10", "before_relaxation": {"source": "a guess, made by putting other elements into another crystal's structure, and relaxing or resizing it with learned potentials", "space_group": "Fddd", "origin_choice": 2, "cell": {"a": 6.258, "b": 11.407, "c": 22.615}, "sites": [["Ba", "8a", 0.125, 0.125, 0.125], ["Cu", "16g", 0.125, 0.125, 0.4965], ["Sb", "32h", 0.0621, 0.3017, 0.5651]]}}, "notes_on_the_results": {"notes": ["The relaxed crystal is itself among the listed phases, one built by analogy with a form of BaCu₂P₄.", "No moments survive from a start with parallel spins.", "It has no gap, as the valence and conduction bands overlap, by at least 0.63 eV.", "With spin–orbit coupling it has no gap, as the valence and conduction bands overlap by at least 0.60 eV. Without it there is none, as they overlap by at least 0.63 eV. The two overlaps come from different k-points, so a change in them needn't all be the coupling's."], "on_the_method": {"known_error": "On compounds with a large volume per atom in our tests, it missed measured formation enthalpies by 0.06 eV per atom and volumes by 1.7% on average. Its competing phases and elements may have used any of our builds. Put on one zero, their energies agreed within 0.13 meV per atom in nine of ten, but about one magnetic run in fifty ended in another state."}}, "run_times": {"relaxation_and_ground_state": ["The learned potential PET-MAD, first guess at the structure, which DFT may not use (14 atoms): 11 s on 4 vCPUs (AMD EPYC).", "r²SCAN+rVV10 single point, 2 runs (14 atoms): 20 s (96 k-points, light settings) and 25 s (20 k-points, spin-polarised) on 4 vCPUs (Intel Xeon).", "r²SCAN+rVV10 single point, 2 runs (14 atoms): 12 s (96 k-points, spin-polarised, light settings) and 18 s (256 k-points) on 16 vCPUs (Intel Xeon).", "r²SCAN+rVV10 relaxation (14 atoms, 96 k-points, 5 steps): 29 s on 16 vCPUs (Intel Xeon).", "r²SCAN+rVV10 single point with band energies, 3 runs (14 atoms, 135 k-points): from 19 s (bands at 26 k-points) to 24 s (bands at 122 k-points) on 16 vCPUs (Intel Xeon), summing to 65 s.", "r²SCAN+rVV10 single point with density of states (14 atoms, 75 k-points, 600-point k-mesh for the density of states): 27 s on 16 vCPUs (Intel Xeon).", "r²SCAN+rVV10+SOC single point with density of states (14 atoms, 75 k-points, 600-point k-mesh for the density of states): 71 s on 16 vCPUs (Intel Xeon).", "r²SCAN+rVV10+SOC single point with band energies (14 atoms, 75 k-points, bands at 12 k-points): 14 s on 16 vCPUs (AMD EPYC).", "Together these used 67 vCPU-minutes."]}}